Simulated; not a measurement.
{"formula": "RbLiAg2Cl4", "space_group": "I222", "property": "band gap", "method": {"name": "HSE06, without phonons or spin–orbit coupling, but for the values that name the coupling", "program": "dft", "known_error": "In our tests on 80 compounds of Cu or Ag, HSE06 missed the measured gap by 0.35 eV on average, and was usually too narrow."}, "notes": ["HSE06's band edges were sought on its k-mesh, at points where the ground state's bands lie at or near their edges, and where its own levels pointed to a narrower gap. So a place that symmetry doesn't fix is usually taken from those bands, and is only rough.", "Coordinates of k are in the reciprocal axes of the conventional cell."], "values": {"band_gap_eV": 2.91, "gap_type": "indirect", "valence_top_at": "zone-boundary point k = (0, 0, 1)", "conduction_bottom_at": "Γ", "least_direct_gap_eV": 4.0, "least_direct_gap_at": "near k = (0, 0, 0.33)", "band_gap_with_spin_orbit_eV": 2.9}, "structure": {"cell": {"a": 6.816, "b": 7.202, "c": 7.938}, "sites": [["Rb", "2a", 0, 0, 0], ["Li", "2c", 0, 0, 0.5], ["Ag", "4j", 0, 0.5, 0.1846], ["Cl", "8k", 0.2031, 0.194, 0.3388]], "relaxed_in": "r²SCAN+rVV10", "starting_structure": "a calculated one from the Alexandria database"}, "ground_state": {"method": "r²SCAN+rVV10", "program": "dft", "energy_above_hull_meV_per_atom": 22, "band_gap_eV": 2.01, "magnetic_order": "none"}, "notes_on_the_results": {"notes": ["The gap with spin–orbit coupling is HSE06's, less the 0.01 eV that the coupling takes from the gap in r²SCAN on this structure."]}, "run_times": {"this_property": ["HSE06 single point with band energies (8 atoms, 4×4×4 k-mesh, bands at 1 k-point): 17 s on 16 vCPUs (AMD EPYC).", "r²SCAN single point, 2 runs (8 atoms): 9 s (4×4×4 k-mesh) and 19 s (192 k-points) on 4 vCPUs (Intel Xeon).", "r²SCAN single point with band energies, 2 runs (8 atoms, 4×4×4 k-mesh): 15 s (bands at 15 k-points) and 21 s (bands at 70 k-points) on 4 vCPUs (Intel Xeon).", "r²SCAN+SOC single point with band energies (8 atoms, 4×4×4 k-mesh, with a search for the band edges over many further k-points): 10 s on 16 vCPUs (AMD EPYC).", "Together these used 11 vCPU-minutes.", "Of these, the runs added for a study of the band edges with spin–orbit coupling (methods run: r²SCAN, r²SCAN+SOC) used 6.9 vCPU-minutes.", "A calculation may also rest on runs that weren't added for it."]}}